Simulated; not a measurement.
{"formula": "EuHg2", "space_group": "P6/mmm", "property": "relaxed structure and formation energy", "method": {"name": "r²SCAN", "program": "our DFT code", "known_error": "On alloys and other crystals with few anions or none in our tests, it missed measured formation enthalpies by 0.05 eV per atom and volumes by 1.5% on average. Its competing phases and elements may have used any of our builds. Put on one zero, their energies agreed within 0.13 meV per atom in nine of ten, but about one magnetic run in fifty ended in another state."}, "notes": ["A learned potential took the relaxation's first steps, and DFT finished it. No distortion of lower symmetry was looked for, except any that an order of spins or orbitals brings, so the crystal may be unstable against one.", "The values with spin–orbit coupling rest on a further run, with no atom moved and the spins started along c. All the others leave it out. In our tests on six compounds, our DFT code and VASP differed by 0.01 eV per atom on average in the coupling's effect on the formation energy.", "The hull is built from a list of measured and predicted phases of these elements, in the same method. Most of those were relaxed by a learned potential and then loosely by DFT, which in a few left the potential's cell as it was.", "The states at the Fermi level are averaged over about 0.1 eV.", "Our list of phases has no other structure of this formula, so none was compared.", "r²SCAN puts Eu's filled 4f levels too high, which narrows the gap of a compound of divalent Eu or closes it, and its volume can be 5% too small.", "r²SCAN can choose the wrong magnetic order in a metal."], "caution": "Some of these results are doubtful; see the notes after them.", "structure": {"cell": {"a": 4.997, "c": 3.7}, "sites": [["Eu", "1a", 0, 0, 0], ["Hg", "2d", "1/3", "2/3", 0.5]], "relaxed_in": "r²SCAN", "before_relaxation": {"source": "a measured one from the Crystallography Open Database", "space_group": "P6/mmm", "cell": {"a": 4.97, "c": 3.705}, "sites": [["Eu", "1a", 0, 0, 0], ["Hg", "2d", "1/3", "2/3", 0.5]]}}, "values": {"formation_energy_eV_per_atom": -0.554, "energy_above_hull_meV_per_atom": 0, "cohesive_energy_eV_per_atom": 1.59, "band_gap_eV": 0.0, "states_at_fermi_level_per_eV_per_atom": 0.71, "unenhanced_sommerfeld_coefficient_mJ_per_K2_per_mol_of_atoms": 1.68, "density_g_per_cm3": 11.48, "volume_Å3_per_atom": 26.67, "magnetic_order": "antiferromagnetic", "kind_of_order_is_decided_in_this_method": true, "net_moment_μB_per_formula_unit": 0.0, "formation_energy_with_spin_orbit_eV_per_atom": -0.625, "band_gap_with_spin_orbit_eV": 0.0, "states_at_fermi_level_with_spin_orbit_per_eV_per_atom": 1.0, "dimensions_of_bonding": 3, "is_polar": false, "nearest_neighbours_Å": {"Hg–Hg": 2.88, "Eu–Hg": 3.43}, "neighbours": {"Eu": "12 Hg at 3.43 Å and 2 Eu at 3.70 Å", "Hg": "3 Hg at 2.88 Å and 6 Eu at 3.43 Å"}, "lowest_mixture_of_other_formulas": [{"formula": "EuHg3", "space_group": "P6_3/mmc", "share_of_atoms": 0.667, "formation_energy_eV_per_atom": -0.475, "structure_is_from": "the Materials Project"}, {"formula": "EuHg", "space_group": "Pm-3m", "share_of_atoms": 0.333, "formation_energy_eV_per_atom": -0.629, "structure_is_from": "the Materials Project"}], "energy_above_that_mixture_meV_per_atom": -28}, "measured": ["Measured at an unlisted temperature: a = 4.970 Å and c = 3.705 Å (Atti della Accademia Nazionale dei Lincei, Classe di Scienze Fisiche, Matematiche e Naturali, Rendiconti, Serie 8 37, 165, 1964; COD 1524568). The relaxed volume is 0.9% larger.", "Measured: volume 26.42 Å³/atom (diffraction)."], "notes_on_the_results": {"notes": ["The formation energy is relative to distorted bcc Eu (antiferromagnetic in r²SCAN) and solid Hg.", "The relaxed crystal is itself among the listed phases, one from the Materials Project, and the Materials Project or the COD lists a sample in its space group.", "A non-collinear magnetic order, of which none was calculated, is likely to be lower.", "Spin–orbit coupling's change in the states at the Fermi level is so large that it may come from a sharp peak in the density of states, and is then unreliable."]}, "run_times": {"relaxation_and_ground_state": ["Our DFT code, r²SCAN single point, 8 runs (spin-polarised): from 5 s (3 atoms, 175 k-points) to 25 s (6 atoms, 384 k-points, light settings) on 4 vCPUs, summing to 2.0 min.", "Our DFT code, r²SCAN single point, 2 runs (spin-polarised): 12 s (12 atoms, 192 k-points, light settings) and 30 s (6 atoms, 1,920 k-points) on 16 vCPUs (AMD EPYC).", "Our DFT code, r²SCAN relaxation (3 atoms, 640 k-points, spin-polarised, 5 steps): 10 s on 4 vCPUs (AMD EPYC).", "Our DFT code, r²SCAN relaxation, 3 runs (spin-polarised): from 10 s (3 atoms, 3,042 k-points, 5 steps) to 37 s (6 atoms, 1,920 k-points, 4 steps) on 16 vCPUs (AMD EPYC), summing to 72 s.", "Our DFT code, r²SCAN single point with band energies (6 atoms, 1,920 k-points, bands at 231 k-points, spin-polarised): 26 s on 16 vCPUs (AMD EPYC).", "Our DFT code, r²SCAN single point with density of states (6 atoms, 144 k-points, 1,152-point k-mesh for the density of states, spin-polarised): 17 s on 16 vCPUs (AMD EPYC).", "Our DFT code, r²SCAN+SOC single point with density of states (6 atoms, 144 k-points, 1,152-point k-mesh for the density of states): 3.4 min on 16 vCPUs (AMD EPYC).", "Together these used 1.8 vCPU-hours."]}}